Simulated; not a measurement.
{"formula": "BaRhGe", "space_group": "P2_1/c", "property": "plasma frequency and Fermi velocity", "method": {"name": "r²SCAN", "program": "The DFT code and BoltzTraP2 26.3.1", "known_error": "In our tests on 28 metals, its plasma frequencies missed the measured ones by 13% in the median and were mostly too high, most of all in the magnets Fe and FeSn, at 1.7 and 2.6 times the measured."}, "notes": ["BoltzTraP2 interpolated the bands from 1376 irreducible k-points. The sums over the Fermi surface are at 300 K, without spin–orbit coupling. The plasma frequency is Drude's, unscreened. All electrons are taken to have one mean free path λ, which isn't calculated. Correlations that make electrons heavier are left out."], "values": {"plasma_frequency_eV": 1.7, "rms_fermi_velocity_1e5_m_per_s": 3.03, "resistivity_times_mean_free_path_1e-16_ohm_m2": 55.0, "lowest_plasma_frequency_eV": 1.11, "highest_plasma_frequency_eV": 2.12, "resistivity_times_mean_free_path_along_best_axis_1e-16_ohm_m2": 37.9, "resistivity_times_mean_free_path_along_worst_axis_1e-16_ohm_m2": 108}, "structure": {"cell": {"a": 6.841, "b": 7.081, "c": 8.023, "beta": 123.56}, "sites": [["Ba", "4e", 0.1922, 0.1209, 0.3891], ["Rh", "4e", 0.3896, 0.6115, 0.3223], ["Ge", "4e", 0.3469, 0.6504, 0.5994]], "relaxed_in": "r²SCAN", "starting_structure": "a guess, made by putting other elements into another crystal's structure, and relaxing or resizing it with learned potentials"}, "ground_state": {"method": "r²SCAN", "program": "dft", "energy_above_hull_meV_per_atom": 20, "magnetic_order": "none"}, "notes_on_the_results": {"notes": ["The plasma frequency is 2.12 eV along b, 1.70 at 7° from c and 1.11 at 7° from the normal to the bc plane, with a root mean square of 1.70. On their own k-mesh, these sums have 0.32 states per eV and atom at the Fermi level.", "The resistivity times λ is 37.9 × 10⁻¹⁶ Ω m² along b, 52.7 at 10° from c and 108 at 10° from the normal to the bc plane, with a harmonic mean of 55.0.", "The remaining notes are on the crystal's structure and ground state.", "The crystal lies 20 meV per atom above another structure of this formula, one from OQMD in space group P4/nmm."]}, "run_times": {"this_property": ["r²SCAN single point with band energies, 8 runs (12 atoms, 150 k-points): from 12 s (bands at 75 k-points) to 61 s (bands at 320 k-points) on 16 vCPUs, summing to 3.9 min.", "BoltzTraP2, band interpolation and Boltzmann transport, 4 runs (12 atoms): from 2 s (5 bands, 75 irreducible k-points) to 7 s (7 bands, 1,376 irreducible k-points) on 4 vCPUs (Intel Xeon), summing to 14 s.", "Together these used 63 vCPU-minutes."]}}